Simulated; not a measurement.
{"reaction": "[Zr(OH)₂(H₂O)₆]²⁺ + C₃H₄O₄ ⇌ [Zr(C₃H₃O₄)(OH)(H₂O)₄]²⁺ + 3 H₂O", "what": "Exchange of hydroxide, oxide or water for C₃H₄O₄, to give Zr(IV) with 1 × malonate, at a net charge of +2", "ligand": {"name": "malonate", "as_a_neutral_molecule": "C₃H₄O₄", "SMILES_without_its_movable_protons,_and_with_its_donors_numbered": "[O-:1]C(=[O:2])CC([O-:3])=[O:4]"}, "about": "An equilibrium in water at 25 °C and infinite dilution, of the sort that decides what wet etches, cleans and polishes dissolve and keep in solution. A complex here has one central atom, and is given in its lowest form found, with whatever number of bound waters that has. Ions and ligands are crossed to fill series, so many of these species would really precipitate, polymerise or react further, or form too slowly to be seen, and none of that is considered.", "series": ["Exchange of hydroxide, oxide or water for C₃H₄O₄, to give M(IV) with 1 × malonate, at a net charge of +2", "Exchange of hydroxide, oxide or water for L, with a charge of 0, to give Zr(IV) with 1 × L, at a net charge of +2", "Exchange of hydroxide, oxide or water for C₃H₄O₄, to give Zr(IV) with n × malonate, at a net charge of +2", "Exchange of hydroxide, oxide or water for C₃H₄O₄, to give Zr(IV) with 1 × malonate, at a net charge of q"], "method": {"solvent": "There are two models of the water, both inside a continuum. The fuller one gives each solute 12 explicit outer waters, beyond any that are bound to its centre. The other has no outer waters. The continuum has no hydrogen bonds, and hydrates small or highly charged ions too weakly, so without outer waters a reaction that neutralises charge is often too favourable by many powers of ten.", "structures": "The learned potential OrbMol-v2, with a cheap continuum and corrections from DFT, searched the number of bound waters, the donors, the protons' places, the shape and the conformation. The lowest forms were then relaxed in B3LYP-D4 by PySCF, in C-PCM water with SMD's radii, with def2-SVP on H to F, def2-TZVP on heavier atoms (less the main groups' f functions), and diffuse functions on N, chalcogens and halogens. They were ranked by their free energy in ωB97M-V, the main method, less 8 kJ/mol for each bound water, which is our estimate of its gain from outer waters. The lowest was given outer waters, as were any close second and any likely form with one or two more bound waters, which may last only among outer ones. The lowest of those was then taken, by that method and the potential's vibrations, or by DFT's own where those were in doubt. It's used in every method. The model with no outer waters uses the form from which that cluster was begun, which needn't be its own lowest. Except under its clusters, a species is described below as it is with no outer waters.", "outer_waters": "The learned potential searched about 250 arrangements of the outer waters on that form, and B3LYP-D4 relaxed the whole of the likeliest cluster in which the solute keeps its protons and ligands. Its vibrations are from one-sided differences of DFT's forces, less the potential's estimate of their anharmonic error. A solute X has the chemical potential of X(H₂O)₁₂, less that of (H₂O)₁₂ at a twelfth of the liquid's concentration. One minimum so stands for the liquid's many arrangements. Bound waters may come off as it relaxes, which leaves more than 12 outer ones, and those further ones are subtracted at water's own chemical potential. The solute's conformation isn't searched again among the waters, so it may keep an inner hydrogen bond that they would really open. A free ligand, or an ion with only water's ligands, usually has the mean of two or three independent searches. Any CCSD(T) value with outer waters is ωB97M-V's, plus what CCSD(T) changes in the reaction without them, in which each proton is for this counted as H₃O⁺ less H₂O. There is none if a species has another form among the waters.", "free_energies": "All methods share the terms for nuclear motion: a rigid rotor with B3LYP-D4's unscaled harmonic vibrations, from differences of its forces, with Grimme's free-rotor entropy for modes under about 100 cm⁻¹. Small imaginary wavenumbers, which waters' nearly free turns often give, count as real. The terms include the spin's multiplicity and the symmetry number, which for a complex and its clusters is that of its donors on the nearest ideal polyhedron, halved if it's chiral and its ligand isn't. A linear complex has the whole molecule's, if that is larger. Other forms, conformers and orbital degeneracy aren't counted. Solutes are at 1 mol/L, and water is the pure liquid.", "stand_ins": "So it searched again, with a closed-shell element standing in for the centre, for the outer waters of [Zr(OH)₂(H₂O)₆]²⁺, and for the outer waters of [Zr(C₃H₃O₄)(OH)(H₂O)₄]²⁺. DFT relaxed both results with the real element, and the second was taken if it was clearly lower or a new form.", "open_forms": "Where one of the free ligand's lowest forms was closed by a hydrogen bond from an acidic OH, its open conformers were searched too, and the lowest was also given outer waters, unless it lay far higher.", "energies": "Final energies are single points by PySCF, in the def2-TZVPD basis with density fitting, in SMD's continuum of water at 25 °C, with SMD18's radii for Br and I and at least 2 Å for each metal. Elements past Kr have def2's scalar-relativistic core potentials, and there is no other relativity, no spin–orbit coupling and no counterpoise correction. The second continuum is C-PCM, with 1.2 times the van der Waals radii (1.32 Å for H, and at least 2.4 Å for metals) and no surface tensions. The values in a vacuum are on the same structures. There most ions with two or more negative charges don't bind their last electrons, which only the basis holds in. CCSD(T) is a composite estimate of its basis limit in a vacuum, with ωB97M-V's solvation energy added: Hartree–Fock in quadruple zeta, MP2's correlation extrapolated from triple and quadruple zeta (both by PySCF), and Psi4's DLPNO-CCSD(T) less its local MP2 in triple zeta, with its normal cut-offs, but for a tight one on pairs and looser ones on triples. The bases are jun-cc-pV(n+d)Z for H, B to F and Al to Cl, cc-pwCVnZ for the d block, and aug-cc-pwCVnZ less its highest diffuse shell for the heavier p block, with core potentials from Cu on. The d block's outer cores and the heavier p block's d shells are correlated, and other cores are frozen. On 14 small reactions of ours, the local approximation was 0.014 eV (0.6% of their mean size) from canonical CCSD(T) on average, and at most 0.04 eV (3%), and bound every complex a little too weakly. ", "water": "With outer waters, a water molecule's chemical potential is the step from (H₂O)₁₂ to (H₂O)₁₃, by the means of about 16 searches of each. Without them, it's that of one molecule in the continuum, at 55.34 mol/L.", "properties": "Charges, spins and Wiberg's bond orders are of ωB97M-V's orbitals in SMD, in intrinsic atomic orbitals that are built on the free atoms' Hartree–Fock orbitals. The frontier levels are that calculation's too, where the lowest empty one is often a diffuse state, and the dipole is about the centre of mass.", "tests": "Of 464 species that were searched again with twice the starts, 13 came out over 14 kJ/mol lower with outer waters, which is 2.5 powers of ten in a constant, and 13 as much higher. The largest fall was 25 kJ/mol. Of 925 searches of outer waters on ions that had several, 1 ended over 25 kJ/mol above their middle one, or the lower of two. Such a stray is left out, but wouldn't be noticed in a complex with a ligand, which nearly always has only one. In 189 reactions with no outer waters, ωB97M-V/def2-QZVPPD was 2.9 kJ/mol from the main method on average (4.2% of their free energies' mean size). In 189 reactions with no outer waters, ωB97M-V by Psi4 was 0.9 kJ/mol from the main method on average (1.3% of their free energies' mean size).", "runs": "The runs below include those on rival forms, whose warnings needn't apply to the forms that are used."}, "results": [{"model": "with 12 outer waters", "equation": "[Zr(OH)₂(H₂O)₆]²⁺ + C₃H₄O₄ ⇌ [Zr(C₃H₃O₄)(OH)(H₂O)₄]²⁺ + 3 H₂O", "known_error": "We found too few measured constants of this sort to check it. As a rough guide, this is the check of our binding constants. Against 553 binding constants that were measured, or follow from measured constants, ωB97M-V's values with 12 outer waters were 2.5 powers of ten off on average (50% of their mean size), with a mean error of +1.8.", "scatter": "Independent searches of one solute's outer waters scatter by about 6 kJ/mol, which here is a standard deviation of about 1.4 in the value.", "log₁₀ K of exchange": {"ωB97M-V": 2.8, "PBE0-D3(BJ)": 7.1, "r²SCAN-D4": 3.6, "CCSD(T)": 3.7}, "agreement": "The 4 methods agree in sign, and span 4.3, or 154% of ωB97M-V's value. They share the structures and the model of the water, whose errors aren't in that spread."}, {"model": "with no outer waters", "equation": "[Zr(OH)₂(H₂O)₆]²⁺ + C₃H₄O₄ ⇌ [Zr(C₃H₃O₄)(OH)(H₂O)₄]²⁺ + 3 H₂O", "known_error": "We found too few measured constants of this sort to check it. As a rough guide, this is the check of our binding constants. Against 553 binding constants that were measured, or follow from measured constants, ωB97M-V's values with no outer waters were 9.3 powers of ten off on average (185% of their mean size), with a mean error of +9.3.", "log₁₀ K of exchange": {"ωB97M-V": 5.2, "PBE0-D3(BJ)": 6.7, "r²SCAN-D4": 4.6, "LC-ωPBE-D3(BJ)": 7.3, "CCSD(T)": 6.1}, "agreement": "The 5 methods agree in sign, and span 2.7, or 52% of ωB97M-V's value. They share the structures and the model of the water, whose errors aren't in that spread.", "in_another_continuum": {"ωB97M-V in C-PCM": 4.0}}], "free_energy's_parts_kJ_per_mol": {"ωB97M-V energy in a vacuum": 56.0, "ωB97M-V SMD solvation": -34.4, "B3LYP-D4 nuclear motion, with spin and symmetry": -51.3, "total with no outer waters": -29.7, "ωB97M-V change to the model with outer waters": 13.7, "total with 12 outer waters": -16.0}, "species": [{"species": "[Zr(OH)₂(H₂O)₆]²⁺", "spin": "singlet", "coordination_number": 8, "shape": "dodecahedral", "bonds_to_the_centre": [{"donor": "OH", "B3LYP-D4_lengths_Å": [1.996, 2.001], "ωB97M-V_bond_orders": [0.89, 0.87]}, {"donor": "H₂O", "B3LYP-D4_lengths_Å": [2.3, 2.323, 2.332, 2.338, 2.381, 2.392], "ωB97M-V_bond_orders": [0.33, 0.32, 0.32, 0.32, 0.28, 0.27]}], "ωB97M-V_charges_e": {"Zr": 1.77, "H₂O, on average": 0.18, "OH, on average": -0.44}, "most_positive_proton": {"on": "O", "ωB97M-V_charge_e": 0.444, "B3LYP-D4_bond_length_Å": 0.972}, "ωB97M-V_levels_eV": {"highest filled": -11.054, "lowest empty": 0.344}, "ωB97M-V_dipole_D": 14.17, "ωB97M-V_SMD_solvation_energy_kJ_per_mol": -979.8, "CCSD_T1_diagnostic": 0.0147, "B3LYP-D4_zero_point_energy_kJ_per_mol": 458.8, "symmetry_number": 1.0, "searched": {"relaxations by the learned potential": 264, "constitutions ranked by DFT": 17, "forms that DFT began to relax": 6}, "other_forms": [{"form": "[Zr(OH)₂(H₂O)₅]²⁺", "spin": "singlet", "shape": "pentagonal bipyramidal", "donors": {"H₂O": 5, "OH": 2}, "free_energy_above_it_with_no_outer_waters_kJ_per_mol": {"ωB97M-V": -6.2, "PBE0-D3(BJ)": -12.3, "r²SCAN-D4": -5.9, "LC-ωPBE-D3(BJ)": -12.0}}, {"form": "[Zr(OH)₂(H₂O)₄]²⁺", "spin": "singlet", "shape": "octahedral", "donors": {"H₂O": 4, "OH": 2}, "free_energy_above_it_with_no_outer_waters_kJ_per_mol": {"ωB97M-V": -8.0, "PBE0-D3(BJ)": -19.2, "r²SCAN-D4": -4.3, "LC-ωPBE-D3(BJ)": -20.5}}], "forms_compared_with_outer_waters": {"about": "Each is from its own search, and as DFT left it. Their free energies are by ωB97M-V and the learned potential's vibrations, and are unsure by about 10 kJ/mol. ", "forms": [{"form": "[Zr(OH)₂(H₂O)₆]²⁺", "spin": "singlet", "shape": "dodecahedral", "donors": {"H₂O": 6, "OH": 2}, "free_energy_kJ_per_mol": 0}, {"form": "[Zr(OH)₂(H₂O)₅]²⁺", "spin": "singlet", "shape": "capped trigonal prismatic", "donors": {"H₂O": 5, "OH": 2}, "free_energy_kJ_per_mol": 5}]}, "its_clusters_with_outer_waters": [{"hydrogen_bonds_given_to_the_outer_waters": 10, "hydrogen_bonds_taken_from_them": 3, "ωB97M-V_charge_on_them_e": 0.53, "B3LYP-D4_bonds_to_the_centre_Å": {"OH": [2.053, 2.084], "H₂O": [2.242, 2.257, 2.299, 2.326, 2.329, 2.366]}, "ωB97M-V_chemical_potential_less_that_with_no_outer_waters_kJ_per_mol": -45.2}, {"hydrogen_bonds_given_to_the_outer_waters": 12, "hydrogen_bonds_taken_from_them": 3, "ωB97M-V_charge_on_them_e": 0.61, "B3LYP-D4_bonds_to_the_centre_Å": {"OH": [2.061, 2.082], "H₂O": [2.25, 2.255, 2.301, 2.322, 2.337, 2.343]}, "ωB97M-V_chemical_potential_less_that_with_no_outer_waters_kJ_per_mol": -49.7}]}, {"species": "C₃H₄O₄", "spin": "singlet", "the_ligands'_movable_protons_are_on": {"carboxyl O": 2}, "most_positive_proton": {"on": "O", "ωB97M-V_charge_e": 0.434, "B3LYP-D4_bond_length_Å": 0.977}, "ωB97M-V_most_negative_donor's_charge_e": -0.59, "ωB97M-V_levels_eV": {"highest filled": -10.992, "lowest empty": 0.852}, "ωB97M-V_dipole_D": 4.01, "ωB97M-V_SMD_solvation_energy_kJ_per_mol": -56.5, "CCSD_T1_diagnostic": 0.0157, "B3LYP-D4_zero_point_energy_kJ_per_mol": 200.4, "symmetry_number": 1, "searched": {"relaxations by the learned potential": 352, "constitutions ranked by DFT": 2, "forms that DFT began to relax": 8}, "other_forms": [{"form": "C₃H₄O₄", "spin": "singlet", "the_ligands'_movable_protons_are_on": {"carboxyl O": 2}, "conformation": "closed by a hydrogen bond from an acidic OH to another of its oxygens", "free_energy_above_it_with_no_outer_waters_kJ_per_mol": {"ωB97M-V": -3.6, "PBE0-D3(BJ)": -7.9, "r²SCAN-D4": -8.0, "LC-ωPBE-D3(BJ)": -5.3}}], "forms_compared_with_outer_waters": {"about": "Each is from its own search, and as DFT left it. Their free energies are by ωB97M-V and the learned potential's vibrations, and are unsure by about 10 kJ/mol. ", "forms": [{"form": "C₃H₄O₄", "spin": "singlet", "the_ligands'_movable_protons_are_on": {"carboxyl O": 2}, "free_energy_kJ_per_mol": 0}, {"form": "C₃H₄O₄", "spin": "singlet", "the_ligands'_movable_protons_are_on": {"carboxyl O": 2}, "conformation": "closed by a hydrogen bond from an acidic OH to another of its oxygens", "free_energy_kJ_per_mol": 7}]}, "its_clusters_with_outer_waters": [{"hydrogen_bonds_given_to_the_outer_waters": 2, "hydrogen_bonds_taken_from_them": 4, "ωB97M-V_charge_on_them_e": 0.11, "ωB97M-V_chemical_potential_less_that_with_no_outer_waters_kJ_per_mol": 4.6}, {"hydrogen_bonds_given_to_the_outer_waters": 2, "hydrogen_bonds_taken_from_them": 5, "ωB97M-V_charge_on_them_e": 0.05, "ωB97M-V_chemical_potential_less_that_with_no_outer_waters_kJ_per_mol": -3.6}, {"hydrogen_bonds_given_to_the_outer_waters": 2, "hydrogen_bonds_taken_from_them": 3, "ωB97M-V_charge_on_them_e": 0.13, "ωB97M-V_chemical_potential_less_that_with_no_outer_waters_kJ_per_mol": 4.9}]}, {"species": "[Zr(C₃H₃O₄)(OH)(H₂O)₄]²⁺", "spin": "singlet", "coordination_number": 7, "shape": "pentagonal bipyramidal", "opposite_each_other": ["H₂O and OH"], "bonds_to_the_centre": [{"donor": "carboxyl O of C₃H₃O₄", "B3LYP-D4_lengths_Å": [2.094, 2.229], "ωB97M-V_bond_orders": [0.59, 0.39]}, {"donor": "OH", "B3LYP-D4_lengths_Å": [1.904], "ωB97M-V_bond_orders": [1.15]}, {"donor": "H₂O", "B3LYP-D4_lengths_Å": [2.249, 2.259, 2.263, 2.289], "ωB97M-V_bond_orders": [0.38, 0.34, 0.37, 0.34]}], "ωB97M-V_charges_e": {"Zr": 1.78, "C₃H₃O₄": -0.36, "OH": -0.29, "H₂O, on average": 0.22}, "the_ligands'_movable_protons_are_on": {"carboxyl O": 1}, "most_positive_proton": {"on": "O", "ωB97M-V_charge_e": 0.451, "B3LYP-D4_bond_length_Å": 0.971}, "ωB97M-V_levels_eV": {"highest filled": -10.788, "lowest empty": 0.357}, "ωB97M-V_dipole_D": 21.74, "ωB97M-V_SMD_solvation_energy_kJ_per_mol": -978.3, "CCSD_T1_diagnostic": 0.0166, "B3LYP-D4_zero_point_energy_kJ_per_mol": 463.1, "symmetry_number": 1, "searched": {"relaxations by the learned potential": 440, "constitutions ranked by DFT": 64, "forms that DFT began to relax": 12}, "other_forms": [{"form": "[Zr(C₃H₃O₄)(OH)(H₂O)₅]²⁺", "spin": "singlet", "shape": "dodecahedral", "donors": {"carboxyl O of C₃H₃O₄": 2, "H₂O": 5, "OH": 1}, "the_ligands'_movable_protons_are_on": {"carboxyl O": 1}, "free_energy_above_it_with_no_outer_waters_kJ_per_mol": {"ωB97M-V": 4.4, "PBE0-D3(BJ)": 10.5, "r²SCAN-D4": 2.1, "LC-ωPBE-D3(BJ)": 10.9}}, {"form": "[Zr(C₃H₃O₄)(OH)(H₂O)₅]²⁺", "spin": "singlet", "shape": "capped octahedral", "donors": {"carboxyl O of C₃H₃O₄": 1, "OH": 1, "H₂O": 5}, "the_ligands'_movable_protons_are_on": {"carboxyl O": 1}, "free_energy_above_it_with_no_outer_waters_kJ_per_mol": {"ωB97M-V": 12.5, "PBE0-D3(BJ)": 10.7, "r²SCAN-D4": 7.8, "LC-ωPBE-D3(BJ)": 15.2}}], "B3LYP-D4_harmonic_wavenumbers_cm⁻¹": "36i 31 38 73 79 85 94 111 127 137 156 158 172 182 184 187 203 211 248 261 265 281 306 313 323 340 343 368 377 406 413 436 498 515 587 591 602 622 671 681 685 774 951 963 981 1178 1213 1290 1336 1366 1473 1536 1554 1565 1568 1666 1684 3039 3168 3654 3729 3732 3738 3741 3805 3811 3825 3827 3864", "B3LYP-D4_atoms_Å": "Zr 0.000 0.000 0.000; O 0.813 0.092 -1.928; C 0.986 0.914 -2.917; O 1.565 0.604 -3.952; C 0.473 2.339 -2.735; C -0.769 2.461 -1.914; O -1.029 1.740 -0.939; O -1.580 3.416 -2.276; H 1.258 2.888 -2.180; H 0.345 2.835 -3.704; O -1.494 -1.145 -0.291; O -1.014 1.273 1.572; O 0.320 -1.024 2.022; O 1.563 -1.606 -0.180; O 1.715 1.335 0.616; H -2.352 3.468 -1.676; H -2.255 -1.736 -0.294; H -0.704 1.305 2.492; H -1.308 2.168 1.332; H 1.000 -0.675 2.624; H -0.467 -1.201 2.566; H 2.209 -1.569 -0.905; H 1.972 -2.057 0.577; H 2.628 1.217 0.307; H 1.745 1.870 1.426", "forms_compared_with_outer_waters": {"about": "Each is from its own search, and as DFT left it. Their free energies are by ωB97M-V and B3LYP-D4's vibrations, since the learned potential's were in doubt here.", "forms": [{"form": "[Zr(C₃H₃O₄)(OH)(H₂O)₄]²⁺", "spin": "singlet", "shape": "pentagonal bipyramidal", "donors": {"carboxyl O of C₃H₃O₄": 2, "OH": 1, "H₂O": 4}, "the_ligands'_movable_protons_are_on": {"carboxyl O": 1}, "free_energy_kJ_per_mol": 0}, {"form": "[Zr(C₃H₃O₄)(OH)(H₂O)₅]²⁺", "spin": "singlet", "shape": "dodecahedral", "donors": {"carboxyl O of C₃H₃O₄": 2, "H₂O": 5, "OH": 1}, "the_ligands'_movable_protons_are_on": {"carboxyl O": 1}, "free_energy_kJ_per_mol": 11}]}, "its_clusters_with_outer_waters": [{"hydrogen_bonds_given_to_the_outer_waters": 10, "hydrogen_bonds_taken_from_them": 3, "ωB97M-V_charge_on_them_e": 0.72, "B3LYP-D4_bonds_to_the_centre_Å": {"carboxyl O of C₃H₃O₄": [2.113, 2.231], "OH": [1.983], "H₂O": [2.204, 2.222, 2.265, 2.268]}, "ωB97M-V_chemical_potential_less_that_with_no_outer_waters_kJ_per_mol": -58.9}], "the_first_cluster's_B3LYP-D4_atoms_Å": "Zr 0.000 0.000 0.000; O 1.361 0.330 -1.583; C 1.877 1.308 -2.243; O 2.988 1.224 -2.777; C 1.080 2.602 -2.325; C -0.395 2.432 -2.095; O -0.848 1.661 -1.224; O -1.175 3.145 -2.833; H 1.453 3.248 -1.508; H 1.275 3.120 -3.271; O -1.553 -1.068 -0.616; O -1.358 1.242 1.326; O 0.033 -1.007 1.961; O 1.290 -1.788 -0.271; O 1.534 1.264 1.087; H -2.191 2.944 -2.642; H -1.604 -2.060 -0.709; H -0.948 1.468 2.201; H -2.218 0.785 1.492; H 0.884 -1.336 2.374; H -0.749 -1.416 2.414; H 2.165 -1.659 -0.710; H 1.337 -2.596 0.311; H 2.431 0.832 1.165; H 1.255 1.535 1.998; O -1.728 -3.732 -0.824; H -1.002 -4.076 -1.367; H -1.541 -4.057 0.090; O -3.606 2.582 -2.478; H -3.946 2.919 -1.634; H -3.602 1.587 -2.392; O 3.796 -1.144 -1.290; H 3.643 -0.407 -1.923; H 4.504 -1.688 -1.665; O 0.176 4.390 4.430; H 0.820 4.535 5.141; H -0.680 4.615 4.829; O 2.349 -1.865 2.905; H 2.272 -2.720 2.433; H 2.958 -1.320 2.358; O 1.449 -3.953 1.289; H 0.520 -4.205 1.520; H 1.847 -4.737 0.880; O 3.804 -0.130 1.249; H 4.643 0.286 1.500; H 3.939 -0.497 0.340; O -3.421 -0.092 -2.400; H -4.231 -0.585 -2.198; H -2.747 -0.427 -1.759; O 0.239 1.880 3.390; H 0.218 2.779 3.806; H 0.324 1.245 4.118; O -3.463 -0.494 1.301; H -2.974 -0.775 0.492; H -4.386 -0.357 1.037; O -2.157 -2.149 2.998; H -2.371 -2.055 3.938; H -2.818 -1.609 2.500; O -1.195 -4.401 1.789; H -1.540 -5.225 2.167; H -1.606 -3.665 2.305"}], "run_times": ["a search by a learned potential (OrbMol-v2, with a cheap continuum), with single points by B3LYP-D4 in C-PCM water in PySCF, 3 runs (3 to 26 atoms): 18 to 331 s each on 8 vCPUs (AMD EPYC).", "relaxation of the likeliest forms by B3LYP-D4 in C-PCM water, in PySCF, 2 runs (20 to 26 atoms): 245 to 623 s each on 8 vCPUs (AMD EPYC, Intel Xeon).", "a search by a learned potential (OrbMol-v2, with a cheap continuum), with single points and forces by B3LYP-D4 in C-PCM water in PySCF, 2 runs (11 to 26 atoms): 156 to 395 s each on 8 vCPUs (AMD EPYC).", "relaxation of the likeliest forms by B3LYP-D4 in C-PCM water, in PySCF, 3 runs (3 to 11 atoms): 17 to 144 s each on 4 vCPUs (AMD EPYC).", "vibrations by B3LYP-D4 in C-PCM water, in PySCF, 3 runs (3 to 11 atoms): 5 to 209 s each on 4 vCPUs (AMD EPYC).", "def2-TZVPD single points in PySCF, in four functionals in SMD water, and in ωB97M-V also in C-PCM and a vacuum, 13 runs (3 to 25 atoms): 11 to 1,338 s each on 4 vCPUs (AMD EPYC, Intel Xeon).", "vibrations by B3LYP-D4 in C-PCM water, in PySCF, 7 runs (17 to 28 atoms): 236 to 1,284 s each on 16 vCPUs (AMD EPYC, Intel Xeon).", "a search of outer waters by a learned potential (OrbMol-v2, with a cheap continuum), 12 runs (47 to 64 atoms): 570 to 1,898 s each on 32 vCPUs (AMD EPYC, Intel Xeon).", "relaxation with outer waters by B3LYP-D4 in C-PCM water, in PySCF, 14 runs (47 to 59 atoms): 398 to 1,920 s each on 16 vCPUs (AMD EPYC, Intel Xeon).", "a search of outer waters by a learned potential (OrbMol-v2, with a cheap continuum), with a closed-shell stand-in for the centre, 6 runs (56 to 64 atoms): 1,024 to 1,797 s each on 32 vCPUs (AMD EPYC, Intel Xeon).", "def2-TZVPD single points in PySCF, in three functionals in SMD water, 4 runs (59 to 64 atoms): 894 to 1,091 s each on 32 vCPUs (AMD EPYC).", "def2-TZVPD single points in PySCF, in three functionals in SMD water, 8 runs (47 to 56 atoms): 655 to 1,164 s each on 16 vCPUs (AMD EPYC, Intel Xeon).", "vibrations with outer waters by B3LYP-D4 in C-PCM water, in PySCF, 16 runs (47 to 64 atoms): 1,729 to 5,080 s each on 32 vCPUs (AMD EPYC, Intel Xeon).", "a search by a learned potential (OrbMol-v2, with a cheap continuum), with single points and forces by B3LYP-D4 in C-PCM water in PySCF, 2 runs (34 atoms): 926 to 1,139 s each on 16 vCPUs (AMD EPYC, Intel Xeon).", "relaxation of the likeliest forms by B3LYP-D4 in C-PCM water, in PySCF, 2 runs (31 atoms): 561 to 1,153 s each on 16 vCPUs (AMD EPYC, Intel Xeon).", "def2-TZVPD single points in PySCF, in four functionals in SMD water, and in ωB97M-V also in C-PCM and a vacuum, 4 runs (28 to 31 atoms): 730 to 989 s each on 8 vCPUs (AMD EPYC, Intel Xeon).", "relaxation with outer waters by B3LYP-D4 in C-PCM water, in PySCF, 4 runs (61 to 64 atoms): 813 to 1,063 s each on 32 vCPUs (AMD EPYC, Intel Xeon)."]}